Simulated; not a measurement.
{"formula": "Ag6Se2ClF", "space_group": "R3", "property": "electric field gradients and quadrupole couplings", "method": {"name": "r²SCAN", "program": "dft", "known_error": "In our tests on 74 crystals, 83 quadrupole couplings of various elements lay typically 10% from the measured ones, and within 25% four times in five, though small ones can be far off."}, "notes": ["The gradients are for atoms at rest. Vzz is the tensor's principal value of largest size. A coupling is the size of eQVzz/h, for the isotope's tabulated quadrupole moment Q (Stone, IAEA, INDC(NDS)-0833, 2021). A site's number counts its element's sites in the structure's order.", "The remaining notes are on the crystal's structure and ground state.", "r²SCAN puts Cu's and Ag's filled d levels too high, so such a compound's gap is typically 0.6 to 1.1 eV too narrow, and can close."], "caution": "The crystal's structure or ground state is in some doubt; see the notes after the results.", "values": {"sites": {"Ag1": {"Vzz_1e21_V_per_m2": -7.57, "asymmetry": 0.54}, "Ag2": {"Vzz_1e21_V_per_m2": -4.71, "asymmetry": 0.39}, "Se1": {"Vzz_1e21_V_per_m2": -14.1, "asymmetry": 0.0}, "Se2": {"Vzz_1e21_V_per_m2": 16.1, "asymmetry": 0.0}, "Cl": {"Vzz_1e21_V_per_m2": -4.1, "asymmetry": 0.0, "Vzz_axis": "along c", "isotope": "35Cl", "quadrupole_coupling_size_MHz": 8.11, "highest_NQR_line_MHz": 4.05}, "F": {"Vzz_1e21_V_per_m2": 4.99, "asymmetry": 0.0}}}, "structure": {"cell": {"a": 6.352, "c": 17.221}, "sites": [["Ag", "9b", 0, 0.56, 0], ["Ag", "9b", 0.0744, 0.2964, 0.5359], ["Se", "3a", 0, 0, 0.2247], ["Se", "3a", 0, 0, 0.7717], ["Cl", "3a", 0, 0, -0.0027], ["F", "3a", 0, 0, 0.4299]], "relaxed_in": "r²SCAN", "starting_structure": "a calculated one from the Alexandria database"}, "ground_state": {"method": "r²SCAN", "program": "dft", "energy_above_hull_meV_per_atom": 29, "magnetic_order": "none"}, "notes_on_the_results": {"notes": ["By Löwdin's projections, Cl's p orbital along the axis of Vzz holds 1.91 electrons, and the two across it 1.86 each on average. These counts move charge from anions to cations, so they compare only between sites with like neighbours, and to about 0.03 electron. In our tests an imbalance of under 0.2 electron followed the gradient poorly.", "The remaining notes are on the crystal's structure and ground state.", "The crystal's relaxation moved far from the starting structure."]}, "run_times": {"this_property": ["r²SCAN single point with electric field gradients (10 atoms, 6×6×6 k-mesh): 20 s on 4 vCPUs (Intel Xeon).", "r²SCAN single point (10 atoms, 6×6×6 k-mesh): 47 s on 4 vCPUs (Intel Xeon).", "Together these used 4.5 vCPU-minutes."]}}